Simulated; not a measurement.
{"formula": "ZrSnS3", "space_group": "Pnma", "property": "refractive index and optical absorption", "method": {"name": "r²SCAN+rVV10 by independent particles, moved to HSE06's gap, without excitons, local fields, phonons or spin–orbit coupling", "program": "dft", "known_error": "In our tests on 54 crystals with direct gaps over 1.2 eV, it missed the refractive index measured below the gap by 3% on average, while Abbe numbers were about a quarter too high, and absorption near the edge was often only half the measured."}, "notes": ["Local fields would lower the index and the absorption most for light polarised perpendicular to its chains.", "The onsets share the error of HSE06's gap. In our tests on 150 semiconductors to which it gave 1 to 4 eV, HSE06 missed the measured gap by 0.3 eV on average, and was up to about 1 eV too narrow in ionic ones.", "Coordinates of k are in the reciprocal axes of the conventional cell.", "The remaining notes are on the crystal's structure and ground state.", "The gap in r²SCAN+rVV10 is typically 20 to 30% too narrow, by our tests."], "caution": "Some of these results are doubtful; see the notes after them.", "structure": {"cell": {"a": 9.303, "b": 3.728, "c": 13.83}, "sites": [["Zr", "4c", 0.1622, 0.25, 0.0484], ["Sn", "4c", 0.0445, 0.25, 0.6715], ["S", "4c", 0.0113, 0.25, 0.8921], ["S", "4c", 0.1702, 0.25, 0.4928], ["S", "4c", 0.2719, 0.25, 0.2167]], "relaxed_in": "r²SCAN+rVV10", "starting_structure": "a measured one from the Crystallography Open Database"}, "values": {"refractive_index_at_long_wavelengths": 2.96, "electronic_permittivity": 8.74, "refractive_index_at_589_nm": 3.45, "refractive_index_at_589_nm_by_polarisation": {"along a": 3.42, "along b": 3.51, "along c": 3.42}, "birefringence_at_long_wavelengths": 0.058, "birefringence_at_589_nm": 0.091, "abbe_number": null, "onset_of_direct_absorption_at_1_per_μm_eV": 1.86, "onset_above_band_gap_eV": 0.33, "onset_of_direct_absorption_at_10_per_μm_eV": 2.6, "direct_absorption_at_589_nm_per_μm": 2.3, "efficiency_of_an_ideal_solar_cell_0.5_μm_thick_by_direct_absorption_percent": 22.6}, "ground_state": {"method": "r²SCAN+rVV10", "program": "dft", "energy_above_hull_meV_per_atom": 0, "magnetic_order": "none"}, "notes_on_the_results": {"notes": ["Every transition is moved up by 0.40 eV, which makes the least direct gap 1.52 eV, as in HSE06. That is also its band gap.", "The transition across r²SCAN+rVV10's least direct gap, at a point near k = (0.2, 0, 0), is weak: its Kane energy 2|p|²/m is 0.07 eV, as a mean over polarisations (0.00 along a, 0.00 along b and 0.22 along c). The first transition at that point whose mean Kane energy is 1 eV or more lies 1.14 eV higher.", "Direct absorption that is under 1 per μm, but can still matter in a thick piece, begins at the least direct gap of 1.52 eV.", "Some polarisation reaches 1 per μm at 1.60 eV, and at 2.42 eV all of them do, a spread of 0.82 eV. By axis, it is first reached at 1.82 eV along a, 2.42 eV along b and 1.60 eV along c.", "Up to 9 eV, the mean ε₂, smoothed, has peaks of 12 at 3.0 eV, 9.7 at 3.8 eV and 11 at 5.7 eV.", "Light of 589 nm lies above the direct gap, so the index there is the real part of a complex one, which we haven't tested and which can change fast with the wavelength. The mean index rises by 0.7742 from 656 to 486 nm, for an Abbe number of 3.2, which doesn't count, since the crystal absorbs at or near those wavelengths.", "Sunlight (AM1.5G) offers 28.2 mA/cm² above the band gap of 1.52 eV, of which a film 500 nm thick on a mirror, with no reflection at its front, absorbs 20.1. With only the radiative loss of a perfect absorber with that gap, a film's efficiency would be 22.6%."]}, "run_times": {"this_property": ["HSE06 single point with band energies (20 atoms, 32 k-points, bands at 3 k-points): 28 s on 32 vCPUs (AMD EPYC).", "r²SCAN+rVV10 single point with independent-particle optics, 2 runs (20 atoms, 32 k-points): 84 s (1 k-point for the optics, 50 empty bands) and 29 min (108 empty bands) on 4 vCPUs (Intel Xeon).", "Together these used 2.3 vCPU-hours."]}}